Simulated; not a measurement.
{"formula": "MgSn3Br8", "space_group": "C222", "property": "refractive index and optical absorption", "method": {"name": "r²SCAN+rVV10 by independent particles, moved to HSE06's gap, without excitons, local fields, phonons or spin–orbit coupling", "program": "dft", "known_error": "In our tests on 54 crystals with direct gaps over 1.2 eV, it missed the refractive index measured below the gap by 3% on average, while Abbe numbers were about a quarter too high, and absorption near the edge was often only half the measured."}, "notes": ["The onsets share the error of HSE06's gap. In our tests on 31 oxides and halides of Zn, Cd, Ga, In, Ge, Sn or Sb, HSE06's gap was nearly always narrower than the measured one, by 0.55 eV on average.", "The remaining notes are on the crystal's structure and ground state.", "The gap of a halide in r²SCAN+rVV10 is typically 25 to 35% too narrow, by our tests.", "With spin–orbit coupling a gap in r²SCAN+rVV10 is usually too narrow, so it needn't be nearer the real one than the gap without."], "caution": "Some of these results are doubtful; see the notes after them.", "structure": {"cell": {"a": 8.204, "b": 11.652, "c": 8.368}, "sites": [["Mg", "2a", 0, 0, 0], ["Sn", "2d", 0, 0, 0.5], ["Sn", "4k", 0.25, 0.25, 0.2461], ["Br", "4g", 0, 0.2305, 0], ["Br", "4h", 0, 0.2566, 0.5], ["Br", "8l", 0.2357, -0.0037, 0.2262]], "relaxed_in": "r²SCAN+rVV10", "starting_structure": "a calculated one from the Alexandria database"}, "values": {"refractive_index_at_long_wavelengths": 2.38, "electronic_permittivity": 5.67, "refractive_index_at_589_nm": 2.8, "refractive_index_at_589_nm_by_polarisation": {"along a": 3.04, "along b": 2.31, "along c": 3.03}, "birefringence_at_long_wavelengths": 0.317, "birefringence_at_589_nm": 0.722, "abbe_number": null, "onset_of_direct_absorption_at_1_per_μm_eV": 1.83, "onset_above_band_gap_eV": 0.05, "onset_of_direct_absorption_at_10_per_μm_eV": 2.05, "direct_absorption_at_589_nm_per_μm": 12, "efficiency_of_an_ideal_solar_cell_0.5_μm_thick_by_direct_absorption_percent": 25.8}, "ground_state": {"method": "r²SCAN+rVV10", "program": "dft", "energy_above_hull_meV_per_atom": 58, "magnetic_order": "none"}, "notes_on_the_results": {"notes": ["Every transition is moved up by 0.34 eV, which makes the least direct gap 1.80 eV, as in HSE06. That is also its band gap, to within 0.02 eV.", "The transition across r²SCAN+rVV10's least direct gap, at Γ, is allowed: its Kane energy 2|p|²/m is 3.21 eV, as a mean over polarisations (9.6 along a, 0.00 along b and 0.00 along c).", "Some polarisation reaches 1 per μm at 1.80 eV, and at 3.12 eV all of them do, a spread of 1.32 eV. By axis, it is first reached at 1.80 eV along a, 3.12 eV along b and 1.84 eV along c.", "Up to 9 eV, the mean ε₂, smoothed by 0.1 eV, has peaks of 4.6 at 3.3 eV and 7.2 at 5.3 eV.", "Light of 589 nm lies above the direct gap, so the index there is the real part of a complex one, which we haven't tested and which can change fast with the wavelength. The mean index doesn't rise from 656 nm to 486, where it is 2.91 and 2.55, so it has no Abbe number.", "Sunlight (AM1.5G) offers 20.1 mA/cm² above the band gap of 1.78 eV, of which a film 500 nm thick on a mirror, with no reflection at its front, absorbs 18.9. With only the radiative loss of a perfect absorber with that gap, a film's efficiency would be 25.8%.", "Spin–orbit coupling, which is left out, narrows the least direct gap by 0.15 eV, and may move the onsets by as much."]}, "run_times": {"this_property": ["HSE06 single point with band energies (12 atoms, 48 k-points, bands at 1 k-point): 16 s on 16 vCPUs (AMD EPYC).", "r²SCAN+rVV10 single point with independent-particle optics (12 atoms, 48 k-points, 123 bands, k·p interpolation between the k-points): 89 s on 4 vCPUs (Intel Xeon).", "r²SCAN+rVV10 single point with independent-particle optics (12 atoms, 48 k-points, 1 k-point for the optics, 21 empty bands): 69 s on 4 vCPUs (Intel Xeon).", "Together these used 15 vCPU-minutes."]}}